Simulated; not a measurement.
{"formula": "Fe6GaB2", "space_group": "Immm", "property": "plasma frequency and Fermi velocity", "method": {"name": "r²SCAN", "program": "The DFT code and BoltzTraP2 26.3.1", "known_error": "In our tests on 28 metals, its plasma frequencies missed the measured ones by 13% in the median and were mostly too high, most of all in the magnets Fe and FeSn, at 1.7 and 2.6 times the measured."}, "notes": ["BoltzTraP2 interpolated the bands from 3736 irreducible k-points. The sums over the Fermi surface are at 300 K, without spin–orbit coupling. The plasma frequency is Drude's, unscreened. All electrons are taken to have one mean free path λ, which isn't calculated. Correlations that make electrons heavier are left out.", "These are the figures of the magnetic order that is given, and can change much with that order.", "The remaining notes are on the crystal's structure and ground state.", "r²SCAN puts the magnetic metals Cr, Fe and Co too low in energy beside many of their compounds, so one that has been made can seem unstable, most of all where that element is among its competing phases.", "r²SCAN can give a metal moments that are too large, or that the real one lacks, and can choose the wrong order."], "values": {"plasma_frequency_eV": 3.05, "rms_fermi_velocity_1e5_m_per_s": 2.83, "resistivity_times_mean_free_path_1e-16_ohm_m2": 18.2, "lowest_plasma_frequency_eV": 2.91, "highest_plasma_frequency_eV": 3.22, "resistivity_times_mean_free_path_along_best_axis_1e-16_ohm_m2": 16.5, "resistivity_times_mean_free_path_along_worst_axis_1e-16_ohm_m2": 20.7, "spin_polarisation_of_current_percent": 60}, "structure": {"cell": {"a": 6.694, "b": 7.172, "c": 7.781}, "sites": [["Fe", "8l", 0, 0.2212, 0.2464], ["Fe", "8m", 0.2995, 0, 0.318], ["Fe", "8n", 0.2904, 0.2009, 0], ["Ga", "2a", 0, 0, 0], ["Ga", "2c", 0.5, 0.5, 0], ["B", "4g", 0, 0.3676, 0], ["B", "4j", 0.5, 0, 0.1113]], "relaxed_in": "r²SCAN", "starting_structure": "a calculated one from the Alexandria database"}, "ground_state": {"method": "r²SCAN", "program": "dft", "energy_above_hull_meV_per_atom": 77, "magnetic_order": "ferromagnetic"}, "notes_on_the_results": {"notes": ["The plasma frequency is 3.22 eV along b, 3.01 along a and 2.91 along c, with a root mean square of 3.05.", "The resistivity times λ is 16.5 × 10⁻¹⁶ Ω m² along a, 17.7 along b and 20.7 along c, with a harmonic mean of 18.2.", "The mean plasma frequency is 2.73 eV for the majority spin and 1.36 eV for the minority spin, which add in squares. In these sums the two spins have 0.16 and 0.30 states per eV and atom, with root-mean-square velocities of 4.28 and 1.57 × 10⁵ m/s. With one relaxation time, the current's spin polarisation is 60%, in favour of the majority spin."]}, "run_times": {"this_property": ["r²SCAN single point with band energies, 30 runs (18 atoms, 500 k-points, spin-polarised): from 34 s (bands at 74 k-points) to 82 s (bands at 287 k-points) on 16 vCPUs, summing to 28 min.", "BoltzTraP2, band interpolation and Boltzmann transport, 4 runs (18 atoms): from 6 s (15 bands, 74 irreducible k-points) to 18 s (15 bands, 1,331 irreducible k-points) on 4 vCPUs (AMD EPYC), summing to 40 s.", "BoltzTraP2, band interpolation and Boltzmann transport (18 atoms, 16 bands, 3,736 irreducible k-points): 59 s on 32 vCPUs (AMD EPYC).", "Together these used 8.0 vCPU-hours."]}}